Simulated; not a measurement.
{"formula": "SrZnV2O7", "space_group": "P2_1/c", "property": "lattice thermal conductivity", "of": {"temperature_K": 300}, "method": {"name": "the phonons' Boltzmann equation with three-phonon, four-phonon and isotope scattering, and wave-like tunnelling between branches, on forces from r²SCAN", "program": "The DFT code, phono3py 4.13 and FourPhonon 1.3, with our own scripts for the force constants", "known_error": "In our test of r²SCAN near 300 K on 44 crystals that are bonded in three dimensions, it lay typically 13% above single crystals' measured values and 50% above polycrystals', and one in ten was off by a factor of 2."}, "notes": ["The crystal is taken as perfectly ordered, and any mixing of its elements on one kind of site, as in a solid solution, would usually lower the conductivity, and greatly if their masses differ widely.", "The conductivity is a mean over directions, for the perfect lattice as it is at 0 K, whether or not that survives to this temperature.", "The force constants were fitted to the forces in 70 randomly displaced supercells, with Born charges found by perturbation theory with r²SCAN.", "The strongest bonds set the cubic forces' share, which says little of a loosely held atom.", "The carriers' medians are weighted by the heat that each mode carries, and that of the free path needn't be the product of the other two. These medians follow whichever modes still carry the heat, so more scattering can raise them.", "Branches are counted from the lowest at each wavevector.", "The phonons' mesh has 105 wavevectors, and a listed mode's share of the heat is that of all its equivalent wavevectors together. The modes nearest Γ also stand for the longer waves that the mesh misses, so their shares, and those of the lowest frequencies, depend on the mesh.", "Tunnelling between branches is in the conductivity, and is left out of the shares of the heat and of the medians.", "An element's sites are numbered in the order in which the structure lists them.", "Wavevectors q are in the reciprocal axes of the conventional cell.", "The remaining notes are on the crystal's structure and ground state.", "In our tests on thirteen oxides of pentavalent V, the gap in r²SCAN was from 13% narrower than the measured one to 30% wider, and more often wider."], "structure": {"cell": {"a": 7.443, "b": 6.67, "c": 13.38, "beta": 117.52}, "sites": [["Sr", "4e", 0.2281, 0.1494, 0.4766], ["Zn", "4e", 0.2093, 0.1088, 0.7329], ["V", "4e", 0.2177, 0.6553, 0.4614], ["V", "4e", 0.3059, 0.5895, 0.7204], ["O", "4e", 0.0168, 0.6789, 0.9202], ["O", "4e", 0.1696, 0.6978, 0.1938], ["O", "4e", 0.2004, 0.0278, 0.8703], ["O", "4e", 0.2283, 0.0872, 0.2819], ["O", "4e", 0.2541, 0.5068, 0.5805], ["O", "4e", 0.4146, 0.698, 0.9927], ["O", "4e", 0.4416, 0.132, 0.6999]], "relaxed_in": "r²SCAN", "starting_structure": "a calculated one from the Materials Project"}, "values": {"conductivity_W_per_m_K": 2.1, "conductivity_by_axis_W_per_m_K": {"a": 1.8, "b": 2.5, "c": 1.8}, "principal_conductivities_W_per_m_K": [1.8, 1.9, 2.5], "isotopically_pure_conductivity_W_per_m_K": 2.1, "conductivity_in_100_nm_grains_W_per_m_K": 1.7, "conductivity_by_axis_within_one_100_nm_grain_W_per_m_K": {"a": 1.4, "b": 2.0, "c": 1.5}, "frequency_below_which_heat_is_carried_in_100_nm_grains_cm-1": {"50%": 55, "90%": 171}, "percent_of_heat_by_the_lowest_three_branches_in_100_nm_grains": 62, "lattice_thermal_diffusivity_mm2_per_s": 0.89, "isochoric_heat_capacity_MJ_per_m3_K": 2.32, "heat_carriers": {"median_free_path_nm": 19, "median_speed_km_per_s": 2.8, "median_lifetime_ps": 5.6, "percent_of_heat_capacity_that_carries_half_the_heat": 0.52}, "frequency_below_which_heat_is_carried_cm-1": {"50%": 52, "90%": 138}, "percent_of_heat_by_frequency_cm-1": {"0 to 50": 48, "50 to 100": 37, "100 to 150": 6, "150 to 200": 2, "200 to 250": 1, "250 to 300": 0, "300 to 350": 1, "over 350": 4}, "percent_of_heat_by_branch": {"1": 29, "2": 26, "3": 14, "4": 5, "5": 7, "6": 1, "7 to 132": 18}, "modes_that_carry_the_most_heat": [{"branch": 2, "at": "q = (0, 1/7, 0)", "equivalent_wavevectors": 2, "frequency_cm-1": 21, "speed_km_per_s": 3.0, "lifetime_ps": 42, "percent_of_heat": 4.5}, {"branch": 1, "at": "q = (0, 1/7, 0)", "equivalent_wavevectors": 2, "frequency_cm-1": 20, "speed_km_per_s": 2.8, "lifetime_ps": 44, "percent_of_heat": 4.2}, {"branch": 2, "at": "q = (1/5, 0, 0)", "equivalent_wavevectors": 2, "frequency_cm-1": 29, "speed_km_per_s": 2.8, "lifetime_ps": 26, "percent_of_heat": 3.6}, {"branch": 5, "at": "q = (0, 1/7, 1/3)", "equivalent_wavevectors": 4, "frequency_cm-1": 67, "speed_km_per_s": 4.9, "lifetime_ps": 5.1, "percent_of_heat": 3.4}, {"branch": 1, "at": "q = (1/5, 0, −1/3)", "equivalent_wavevectors": 2, "frequency_cm-1": 29, "speed_km_per_s": 2.7, "lifetime_ps": 27, "percent_of_heat": 3.4}, {"branch": 3, "at": "q = (0, 1/7, 0)", "equivalent_wavevectors": 2, "frequency_cm-1": 46, "speed_km_per_s": 6.1, "lifetime_ps": 7.3, "percent_of_heat": 3.3}, {"branch": 2, "at": "q = (0, 0, 1/3)", "equivalent_wavevectors": 2, "frequency_cm-1": 28, "speed_km_per_s": 3.3, "lifetime_ps": 17, "percent_of_heat": 3.3}, {"branch": 1, "at": "q = (0, 0, 1/3)", "equivalent_wavevectors": 2, "frequency_cm-1": 26, "speed_km_per_s": 2.8, "lifetime_ps": 22, "percent_of_heat": 3.1}], "heat_capacity_weighted_anharmonic_linewidth_percent_of_frequency": 3.6, "cubic_forces_at_classical_thermal_displacements_percent_of_harmonic": 15, "four_phonon_percent_of_heat_carrying_phonons_scattering": 13, "tunnelling_percent_of_conductivity": 25}, "ground_state": {"method": "r²SCAN", "program": "dft", "energy_above_hull_meV_per_atom": 0, "magnetic_order": "none"}, "notes_on_the_results": {"notes": ["The direction of the lowest principal value lies 20° from a.", "The conductivity would be 13% higher without four-phonon scattering, and unchanged in the relaxation-time approximation.", "Our own correction for the longest sound waves, which phono3py's mesh samples poorly, gives 16% of the conductivity.", "The grains' walls are taken to scatter every phonon. The conductivity in grains includes 0.52 W/(m K) of tunnelling, which was calculated again with the walls' scattering added to the modes' widths. The values by axis within one grain include tunnelling.", "Tunnelling isn't calculated again for the mean values without four-phonon scattering and with one isotope of each element, but is held at 0.52 W/(m K).", "By the fitted force constants, the lowest optical mode at Γ is 65 cm⁻¹, moving the atoms mostly along b, with 39% of its kinetic energy on Zn, 25% on O, 19% on V (15% on V2) and 16% on Sr; and the lowest mode of the waves that double the cell, at q = (0, 0, 1/2), is 39 cm⁻¹, moving the atoms mostly along b, with 29% of its kinetic energy on O, 26% on V (14% on V2 and 12% on V1), 23% on Sr and 21% on Zn. Under 40 cm⁻¹ the fit can be off by tens of cm⁻¹, and can hide a weak instability. A mode can be low because its atoms are heavy, so these shares needn't show which atom is held most loosely.", "A separate calculation of its harmonic spectrum, by frozen waves, found no imaginary mode at its own wavevectors."]}, "run_times": {"this_property": ["Drawing of randomly displaced supercells: 7 s on 4 vCPUs (Intel Xeon).", "r²SCAN single point, 74 runs: from 9 s (132 atoms, 2 k-points) to 2.8 min (220 atoms, 6 k-points) on 16 vCPUs, summing to 45 min.", "r²SCAN DFPT permittivity and Born charges with their ground state (44 atoms, 18 k-points, further k-points of its own for the field's response): 55 s on 16 vCPUs (Intel Xeon).", "phono3py and FourPhonon, phonon Boltzmann transport with three-phonon scattering and randomly sampled four-phonon processes, after a fit of force constants to given forces (44 atoms, 105 three-phonon q-points): 15 min on 16 vCPUs (AMD EPYC).", "Together these used 16 vCPU-hours."]}}